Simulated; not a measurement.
{"formula": "Sr2Rh2As", "space_group": "C2/c", "property": "relaxed structure and formation energy", "method": {"name": "r²SCAN", "program": "dft", "known_error": "On compounds other than oxides and halides in our tests, it missed measured formation enthalpies by 0.06 eV per atom and volumes by 1.6% on average. Its competing phases and elements may have used any of our builds. Put on one zero, their energies agreed within 0.13 meV per atom in nine of ten, but about one magnetic run in fifty ended in another state."}, "notes": ["A learned potential took the relaxation's first steps, and DFT finished it. No distortion of lower symmetry was looked for, except any that an order of spins or orbitals brings, so the crystal may be unstable against one.", "The hull is built from a list of measured and predicted phases of these elements, in the same method. Most of those were relaxed by a learned potential and then loosely by DFT, which in a few left the potential's cell as it was.", "In our tests the cohesive energies of 22 transition metals missed by 0.4 eV per atom on average, and a compound carries its elements' errors in proportion.", "The states at the Fermi level are averaged over about 0.1 eV.", "The formation energy is relative to fcc Sr (ferromagnetic in r²SCAN, unlike the real metal; the moments lower that metal by about 8 meV per Sr atom), fcc Rh and black As (not its usual form).", "Our list of phases has no other structure of this formula, so none was compared."], "values": {"formation_energy_eV_per_atom": -0.697, "energy_above_hull_meV_per_atom": 64, "cohesive_energy_eV_per_atom": 4.17, "band_gap_eV": 0.0, "states_at_fermi_level_per_eV_per_atom": 0.15, "unenhanced_sommerfeld_coefficient_mJ_per_K2_per_mol_of_atoms": 0.35, "density_g_per_cm3": 6.69, "volume_Å3_per_atom": 22.65, "magnetic_order": "none", "dimensions_of_bonding": 3, "is_polar": false, "nearest_neighbours_Å": {"Rh–As": 2.48, "Sr–Rh": 3.08}, "neighbours": {"Sr": "6 Rh at 3.08 to 3.19 Å, 4 As at 3.32 to 3.69 Å and 5 Sr at 3.62 to 3.76 Å", "Rh": "2 As at 2.48 and 2.50 Å (109° apart), 2 Rh at 2.89 and 2.92 Å and 6 Sr at 3.08 to 3.19 Å", "As": "4 Rh (2 at 2.48 and 2 at 2.50 Å) and 8 Sr at 3.32 to 3.69 Å"}, "lowest_mixture_of_other_formulas": [{"formula": "SrRh2", "space_group": "Fd-3m", "share_of_atoms": 0.45, "formation_energy_eV_per_atom": -0.278, "structure_is_from": "the Materials Project"}, {"formula": "SrRhAs", "space_group": "P2_13", "share_of_atoms": 0.3, "formation_energy_eV_per_atom": -0.998, "structure_is_from": "OQMD"}, {"formula": "Sr3As2", "space_group": "Pnma", "share_of_atoms": 0.25, "formation_energy_eV_per_atom": -1.347, "structure_is_by_analogy": true}], "energy_above_that_mixture_meV_per_atom": 64}, "structure": {"cell": {"a": 9.957, "b": 5.962, "c": 7.793, "beta": 101.78}, "sites": [["Sr", "8f", 0.1501, 0.1301, 0.1471], ["Rh", "8f", 0.1225, 0.368, 0.5043], ["As", "4e", 0, 0.5933, 0.25]], "relaxed_in": "r²SCAN", "before_relaxation": {"source": "a calculated one from the Alexandria database", "space_group": "C2/c", "cell": {"a": 10.047, "b": 6.007, "c": 7.843, "beta": 101.63}, "sites": [["Sr", "8f", 0.1502, 0.129, 0.1479], ["Rh", "8f", 0.1233, 0.3681, 0.504], ["As", "4e", 0, 0.5941, 0.25]]}}, "notes_on_the_results": {"notes": ["Through its 4 As, Sr shares edges with 6 Sr, and corners with 16 Sr (Sr–As–Sr 71 to 176°). That count leaves out Rh.", "The relaxed crystal is itself among the listed phases, one from Alexandria.", "No lower state came from starting with parallel spins.", "It has no gap, as the valence and conduction bands overlap, by at least 0.33 eV."]}, "run_times": {"relaxation_and_ground_state": ["The learned potential PET-MAD, first guess at the structure, which DFT may not use (10 atoms): 15 s on 4 vCPUs (AMD EPYC).", "r²SCAN single point, 2 runs (10 atoms): 14 s (144 k-points, light settings) and 18 s (48 k-points, spin-polarised) on 4 vCPUs (AMD EPYC).", "r²SCAN single point, 3 runs (10 atoms): from 7 s (144 k-points, spin-polarised, light settings) to 12 s (405 k-points) on 16 vCPUs (AMD EPYC), summing to 29 s.", "r²SCAN relaxation (10 atoms, 192 k-points, 6 steps): 17 s on 16 vCPUs (AMD EPYC).", "r²SCAN single point with band energies, 2 runs (10 atoms, 196 k-points): 10 s (bands at 31 k-points) and 14 s (bands at 297 k-points) on 16 vCPUs (AMD EPYC).", "r²SCAN single point with band energies (10 atoms, 196 k-points, bands at 26 k-points): 31 s on 4 vCPUs (Intel Xeon).", "Together these used 24 vCPU-minutes."]}}